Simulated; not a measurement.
{"formula": "SrMgIrZn2", "space_group": "P4/mmm", "property": "electric field gradients and quadrupole couplings", "method": {"name": "r²SCAN", "program": "dft", "known_error": "These runs use's own PAW data, which differ from the ground state's."}, "notes": ["The gradients are for atoms at rest. Vzz is the tensor's principal value of largest size. A coupling is the size of eQVzz/h, for the isotope's tabulated quadrupole moment Q (Stone, IAEA, INDC(NDS)-0833, 2021).", "Spin–orbit coupling is left out, which can move the gradients at and beside Ir. In our tests it moved some heavy elements' by next to nothing, and Bi's in Bi₂Se₃ by over half."], "caution": "Some of these results are doubtful; see the notes after them.", "values": {"sites": {"Sr": {"Vzz_1e21_V_per_m2": -0.34, "asymmetry": 0.0, "isotope": "87Sr", "quadrupole_coupling_size_MHz": 2.51, "highest_NQR_line_MHz": 0.419}, "Mg": {"Vzz_1e21_V_per_m2": -4.61, "asymmetry": 0.0, "isotope": "25Mg", "quadrupole_coupling_size_MHz": 22.2, "highest_NQR_line_MHz": 6.65}, "Ir": {"Vzz_1e21_V_per_m2": 16.5, "asymmetry": 0.0, "Vzz_axis": "along c (towards a neighbouring Mg)", "isotope": "191Ir", "quadrupole_coupling_size_MHz": 325, "highest_NQR_line_MHz": 162}, "Zn": {"Vzz_1e21_V_per_m2": -14.0, "asymmetry": 0.09, "isotope": "67Zn", "quadrupole_coupling_size_MHz": 41.4, "highest_NQR_line_MHz": 12.4}}}, "structure": {"cell": {"a": 4.868, "c": 4.886}, "sites": [["Sr", "1a", 0, 0, 0], ["Mg", "1c", 0.5, 0.5, 0], ["Ir", "1d", 0.5, 0.5, 0.5], ["Zn", "2e", 0, 0.5, 0.5]], "relaxed_in": "r²SCAN", "starting_structure": "a calculated one from the Alexandria database"}, "ground_state": {"method": "r²SCAN", "program": "dft", "energy_above_hull_meV_per_atom": 67, "magnetic_order": "none"}, "notes_on_the_results": {"notes": ["By Löwdin's projections in the DFT code, Ir's d orbitals hold 8.69 electrons, and dxy + dx²−y² − (dxz + dyz)/2 − dz² is −0.12, with z along the axis of Vzz. These counts move charge from anions to cations, so they compare only between sites with like neighbours, and to about 0.03 electron. A positive imbalance makes Vzz more positive, but uneven p orbitals, which aren't counted, often outweigh it.", "The gradient at Ir is less sure than the known error says.", "At Sr, Mg and Zn, a coarser mesh of k-points may change the gradient by up to a quarter, or by 0.04 × 10²¹ V/m² where it is small."]}, "run_times": {"this_property": ["r²SCAN single point with electric field gradients (5 atoms, 3,528 k-points): 55 s on 4 vCPUs (Intel Xeon).", "r²SCAN single point with electric field gradients on a coarser k-mesh as a check (5 atoms, 1,568 k-points): 37 s on 4 vCPUs (Intel Xeon).", "r²SCAN single point (5 atoms, 686 k-points): 18 s on 4 vCPUs (Intel Xeon).", "Together these used 7.3 vCPU-minutes."]}}